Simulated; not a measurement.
{"formula": "NiOsF6", "space_group": "R-3", "property": "orbital make-up of the electronic states", "method": {"name": "r²SCAN+U (U = 2.4 eV on Ni), with Löwdin's projections of the states", "program": "our DFT code", "known_error": "In our tests on eleven compounds of Cr to Ni, VASP's U, which acts on other orbitals than our DFT code's, gave the d states 1 to 9 points more of the valence edge, in one made the lowest empty state another band's, and moved the d states' centre up by up to 0.4 eV and the anion's p down by up to 0.6 in the five where those were compared, while another choice of orbitals often changes a share by 10 to 60% of itself."}, "notes": ["Our DFT code projects the states on free atoms' orbitals, made orthogonal by Löwdin's method, and our own script averages over energy, so counts and shares are approximate.", "A shell's centre is the mean energy of the middle 80% of its filled states, over all its element's atoms, and its marks are the means around their 10% and 90% points. Its count includes its share of the bonds, so a formally empty shell has one too.", "What a shell has below the lowest energy that is counted, as in the 2s bands of N, O and F, is left out, so its count can be short.", "Energies are from the valence-band top, and states are counted down to −12 eV. A shell may have gaps between its marks, so its centre is a mean and needn't be a level. Weight in a distant band can pull a mark far out, and the centre too.", "The U lowers the filled states of the shell that it acts on and raises the empty ones, so these figures depend on its size.", "The shares of the highest filled and the lowest empty state are means over any states that are degenerate with them. Those within 0.3 eV can differ, since a flatter band nearby can outweigh that state.", "The rest of the states lies in shells that aren't named, such as most elements' outer s, or in no orbital, as between the atoms. Most metals' empty p shells aren't projected on, so their neighbours' counts and shares take in part of that weight.", "These states are calculated without spin–orbit coupling, which would split Os 5d.", "The remaining notes are on the crystal's structure and ground state.", "The magnetic orders were compared without spin–orbit coupling, which is strong on Os, and can change which is lowest.", "r²SCAN+U can choose the wrong magnetic order, or give one to a crystal that really has none."], "caution": "The crystal's structure or ground state is in some doubt; see the notes after the results.", "values": {"filled_shells": {"Ni 3d": {"electrons_per_atom": 8.1, "centre_eV": -4.19, "lower_mark_eV": -7.3, "upper_mark_eV": -3.0}, "Os 5d": {"electrons_per_atom": 5.4, "centre_eV": -3.94, "lower_mark_eV": -8.4, "upper_mark_eV": -0.2}, "F 2p": {"electrons_per_atom": 5.6, "centre_eV": -5.93, "lower_mark_eV": -8.2, "upper_mark_eV": -3.9}}, "shares_within_0.3_eV_of_the_valence_band_top_percent": {"Os 5d": 74, "F 2p": 22, "Ni 3d": 2, "the rest": 2}, "shares_within_0.3_eV_of_the_conduction_band_bottom_percent": {"Os 5d": 77, "F 2p": 21, "the rest": 2}, "shares_of_the_highest_filled_state_percent": {"Os 5d": 74, "F 2p": 24, "Ni 3d": 1, "the rest": 1}, "shares_of_the_lowest_empty_state_percent": {"Os 5d": 78, "F 2p": 19, "the rest": 2}}, "structure": {"cell": {"a": 4.963, "c": 13.821}, "sites": [["Ni", "3a", 0, 0, 0], ["Os", "3b", 0, 0, 0.5], ["F", "18f", 0.0073, 0.3584, 0.2496]], "relaxed_in": "r²SCAN+U (U = 2.4 eV on Ni)", "starting_structure": "a calculated one, made by putting other elements into a structure from the Materials Project or the Crystallography Open Database and relaxing it with the learned potential PET-OMat"}, "ground_state": {"method": "r²SCAN+U", "program": "our DFT code", "energy_above_hull_meV_per_atom": 8, "magnetic_order": "antiferromagnetic"}, "notes_on_the_results": {"notes": ["The remaining notes are on the crystal's structure and ground state.", "In its magnetic order, a distortion strains the crystal by up to 0.9% and shifts atoms by up to 0.03 Å, which is averaged out in the structure that is given.", "The crystal has moments on Os, which has no U, and in our tests on such compounds the gap in r²SCAN+U was typically a third of HSE06's."]}, "run_times": {"this_property": ["Our DFT code, r²SCAN+U single point with density of states (16 atoms, 144 k-points, 880-point k-mesh for the density of states, spin-polarised): 89 s on 16 vCPUs (Intel Xeon)."]}}